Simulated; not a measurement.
{"series": "P on N's site in different crystals, at a charge of 0, as a scatterer of heat", "what_changes": "the host, in order of its own conductivity", "about": "These values are gathered from the members' own records, and the series may have further members that aren't given here. A pair of members is compared in the methods that have both. The methods disagree on it if two put it in opposite orders, each by more than any stated margin, and it's otherwise too close to tell if one is within that margin. Signs are counted likewise. A percentage is null where the mean size is within the margin. Agreement between methods doesn't show that they're right.", "quantities": [{"quantity": "the thermal resistivity that 1e20 defects per cm³ add at 300 K, in m K/kW", "methods_and_checks": ["Each value is from VASP's force constants in that method, our T-matrix for one defect, and phono3py's Boltzmann equation, with our own sum over the three lowest branches. HSE06 and PBEsol take part of their force constants from r²SCAN, so the three aren't independent. Scattering by free carriers is left out, and for dopants that give them the measured added resistivity is typically four times r²SCAN's. For other impurities r²SCAN's is typically off by a factor of 1.6, either way. Both missed our pass mark of 1.5. Defects nearly always lower the conductivity, so the tally of signs says little here."], "members": [{"member": "InN", "r²SCAN": 6.34, "HSE06": 5.82, "PBEsol": 6.97}, {"member": "β-Si3N4", "note": "It's at 6h (0.3303, 0.299, 0.25). In r²SCAN the guest has moved 0.8 Å off the site of the N that it replaces, so it isn't a plain substitution. Our conductivity of pure β-Si3N4 is 1.5 to 2 times the measured one.", "r²SCAN": 4.47, "HSE06": 4.53, "PBEsol": 5.46}, {"member": "GaN", "r²SCAN": 2.0, "HSE06": 2.0, "PBEsol": 2.25}, {"member": "AlN", "r²SCAN": 2.52, "HSE06": 2.6, "PBEsol": 3.05}, {"member": "cubic BN", "r²SCAN": 0.781, "HSE06": 0.739, "PBEsol": 0.794}], "agreement": {"all methods": {"on_each_member's_sign": {"agree": 5, "disagree": 0}, "on_each_pair's_order": {"agree": 10, "disagree": 0}}, "HSE06 against r²SCAN": {"on_each_member's_sign": {"agree": 5, "disagree": 0}, "on_each_pair's_order": {"agree": 10, "disagree": 0}, "mean_difference": -0.0844, "mean_absolute_difference_as_percent_of_the_mean_size": 4.4, "mean_absolute_difference_in_changes_between_members_as_percent_of_their_mean_size": 9.6}, "PBEsol against r²SCAN": {"on_each_member's_sign": {"agree": 5, "disagree": 0}, "on_each_pair's_order": {"agree": 10, "disagree": 0}, "mean_difference": 0.483, "mean_absolute_difference_as_percent_of_the_mean_size": 15.0, "mean_absolute_difference_in_changes_between_members_as_percent_of_their_mean_size": 17.2}}}, {"quantity": "the fall in the conductivity, as a mean over directions, at 300 K with 1e20 defects per cm³, in per cent", "methods_and_checks": ["Each value is from VASP's force constants in that method, our T-matrix for one defect, and phono3py's Boltzmann equation, with our own sum over the three lowest branches. HSE06 and PBEsol take part of their force constants from r²SCAN, so the three aren't independent. Scattering by free carriers is left out, and for dopants that give them the measured added resistivity is typically four times r²SCAN's. For other impurities r²SCAN's is typically off by a factor of 1.6, either way. Both missed our pass mark of 1.5. Defects nearly always lower the conductivity, so the tally of signs says little here."], "members": [{"member": "InN", "r²SCAN": 41.9, "HSE06": 42.6, "PBEsol": 43.1}, {"member": "β-Si3N4", "note": "It's at 6h (0.3303, 0.299, 0.25). In r²SCAN the guest has moved 0.8 Å off the site of the N that it replaces, so it isn't a plain substitution. Our conductivity of pure β-Si3N4 is 1.5 to 2 times the measured one.", "r²SCAN": 48.2, "HSE06": 48.4, "PBEsol": 47.4}, {"member": "GaN", "r²SCAN": 32.0, "HSE06": 31.9, "PBEsol": 33.2}, {"member": "AlN", "r²SCAN": 46.1, "HSE06": 46.5, "PBEsol": 48.5}, {"member": "cubic BN", "r²SCAN": 38.1, "HSE06": 39.4, "PBEsol": 40.1}], "agreement": {"margin": 1.0, "all methods": {"on_each_member's_sign": {"agree": 5, "disagree": 0}, "on_each_pair's_order": {"agree": 9, "disagree": 1}}, "HSE06 against r²SCAN": {"on_each_member's_sign": {"agree": 5, "disagree": 0}, "on_each_pair's_order": {"agree": 10, "disagree": 0}, "mean_difference": 0.5, "mean_absolute_difference_as_percent_of_the_mean_size": 1.3, "mean_absolute_difference_in_changes_between_members_as_percent_of_their_mean_size": 8.2}, "PBEsol against r²SCAN": {"on_each_member's_sign": {"agree": 5, "disagree": 0}, "on_each_pair's_order": {"agree": 9, "disagree": 1}, "mean_difference": 1.2, "mean_absolute_difference_as_percent_of_the_mean_size": 3.7, "mean_absolute_difference_in_changes_between_members_as_percent_of_their_mean_size": 17.8}}}, {"quantity": "the guest's mean stiffness against being moved alone, as a change in per cent from that of the atom that it replaces", "methods_and_checks": ["Each value is from VASP's force constants in that method, our T-matrix for one defect, and phono3py's Boltzmann equation, with our own sum over the three lowest branches. HSE06 and PBEsol take part of their force constants from r²SCAN, so the three aren't independent. Scattering by free carriers is left out, and for dopants that give them the measured added resistivity is typically four times r²SCAN's. For other impurities r²SCAN's is typically off by a factor of 1.6, either way. Both missed our pass mark of 1.5."], "members": [{"member": "InN", "r²SCAN": 6.0, "HSE06": 5.0, "PBEsol": 5.0}, {"member": "β-Si3N4", "note": "It's at 6h (0.3303, 0.299, 0.25). In r²SCAN the guest has moved 0.8 Å off the site of the N that it replaces, so it isn't a plain substitution. Our conductivity of pure β-Si3N4 is 1.5 to 2 times the measured one.", "r²SCAN": -15.0, "HSE06": -17.0, "PBEsol": -19.0}, {"member": "GaN", "r²SCAN": 13.0, "HSE06": 12.0, "PBEsol": 13.0}, {"member": "AlN", "r²SCAN": 7.0, "HSE06": 5.0, "PBEsol": 4.0}, {"member": "cubic BN", "r²SCAN": 30.0, "HSE06": 26.0, "PBEsol": 26.0}], "agreement": {"margin": 2.0, "all methods": {"on_each_member's_sign": {"agree": 5, "disagree": 0}, "on_each_pair's_order": {"agree": 9, "disagree": 0, "too_close_to_tell": 1}}, "HSE06 against r²SCAN": {"on_each_member's_sign": {"agree": 5, "disagree": 0}, "on_each_pair's_order": {"agree": 9, "disagree": 0, "too_close_to_tell": 1}, "mean_difference": -2.0, "mean_absolute_difference_as_percent_of_the_mean_size": 14.1, "mean_absolute_difference_in_changes_between_members_as_percent_of_their_mean_size": 7.2}, "PBEsol against r²SCAN": {"on_each_member's_sign": {"agree": 5, "disagree": 0}, "on_each_pair's_order": {"agree": 9, "disagree": 0, "too_close_to_tell": 1}, "mean_difference": -2.4, "mean_absolute_difference_as_percent_of_the_mean_size": 16.9, "mean_absolute_difference_in_changes_between_members_as_percent_of_their_mean_size": 11.3}}}]}